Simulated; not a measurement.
{"formula": "CaPbO3", "space_group": "Pnma", "property": "band gap under pressure", "method": {"name": "r²SCAN, from cells of slightly less and more volume with the shape and atoms relaxed, at 0 K", "program": "dft", "known_error": "In our tests of r²SCAN on nine mostly stiff crystals without moments, the gap's dE/d ln V was on average 1.0 eV from the measured one and its dE/dP 7 meV per GPa, though a soft crystal's error per GPa can be many times that."}, "notes": ["The slopes leave out spin–orbit coupling, which can change them.", "The remaining notes are on the crystal's structure and ground state.", "A real form can lie above another if it is made at high pressure or temperature. DFT can also misrank two forms, as r²SCAN puts rutile above anatase, and hcp Co above bcc.", "The gap in r²SCAN is typically 20 to 30% too narrow, by our tests."], "values": {"gap_slope_with_pressure_meV_per_GPa": 27.1, "gap_slope_with_log_volume_eV": -3.49, "least_direct_gap_slope_with_log_volume_eV": -3.49, "hydrostatic_bulk_modulus_GPa": 129}, "structure": {"cell": {"a": 5.91, "b": 8.172, "c": 5.664}, "sites": [["Ca", "4c", 0.0607, 0.25, 0.4819], ["Pb", "4a", 0, 0, 0], ["O", "4c", 0.4406, 0.25, 0.6267], ["O", "8d", 0.1953, 0.5666, 0.6904]], "relaxed_in": "r²SCAN", "starting_structure": "a calculated one from the Materials Project"}, "ground_state": {"method": "r²SCAN", "program": "dft", "energy_above_hull_meV_per_atom": 17, "band_gap_eV": 1.22, "band_gap_with_spin_orbit_eV": 1.21, "magnetic_order": "none"}, "notes_on_the_results": {"notes": ["With 2% less and more volume (steps of 0.02 in ln V), and the shape and atoms relaxed, the pressure changes by +2.69 and −2.46 GPa, which is a bulk modulus of 129 GPa. Each 1% of volume changes a by 0.23%, b by 0.41% and c by 0.36%.", "The r²SCAN gap changes by +72 meV when squeezed and by −68 meV when stretched, so dE/d ln V is −3.49 eV and dE/dP is 27.1 meV per GPa.", "The gap stays direct, so the least direct gap has nearly the same slope.", "The remaining notes are on the crystal's structure and ground state.", "The crystal lies 17 meV per atom above another structure of this formula, one from OQMD in space group R-3."]}, "run_times": {"this_property": ["r²SCAN relaxation in a fixed cell, 6 runs (20 atoms, 150 k-points): from 9 s (1 step) to 20 s (3 steps) on 16 vCPUs (AMD EPYC), summing to 85 s.", "r²SCAN single point with band energies, 3 runs (20 atoms, 36 k-points, bands at 47 k-points): 8 to 10 s each on 16 vCPUs (AMD EPYC), summing to 27 s.", "Together these used 30 vCPU-minutes."]}}